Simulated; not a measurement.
{"formula": "CuAgZn6", "space_group": "P-6m2", "property": "plasma frequency and Fermi velocity", "method": {"name": "r²SCAN", "program": "The DFT code and BoltzTraP2 26.3.1", "known_error": "In our tests on 28 metals, its plasma frequencies missed the measured ones by 13% in the median and were mostly too high, most of all in the magnets Fe and FeSn, at 1.7 and 2.6 times the measured."}, "notes": ["BoltzTraP2 interpolated the bands from 152 irreducible k-points. The sums over the Fermi surface are at 300 K, without spin–orbit coupling. The plasma frequency is Drude's, unscreened. All electrons are taken to have one mean free path λ, which isn't calculated. Correlations that make electrons heavier are left out."], "structure": {"cell": {"a": 5.465, "c": 4.325}, "sites": [["Cu", "1a", 0, 0, 0], ["Ag", "1d", "1/3", "2/3", 0.5], ["Zn", "3j", 0.5037, 0.4963, 0], ["Zn", "3k", 0.8378, 0.1622, 0.5]], "relaxed_in": "r²SCAN", "starting_structure": "a calculated one from the Open Quantum Materials Database"}, "values": {"plasma_frequency_eV": 8.4, "rms_fermi_velocity_1e5_m_per_s": 13.3, "resistivity_times_mean_free_path_1e-16_ohm_m2": 9.73, "lowest_plasma_frequency_eV": 8.38, "highest_plasma_frequency_eV": 8.45, "resistivity_times_mean_free_path_along_best_axis_1e-16_ohm_m2": 9.29, "resistivity_times_mean_free_path_along_worst_axis_1e-16_ohm_m2": 9.96}, "ground_state": {"method": "r²SCAN", "program": "dft", "energy_above_hull_meV_per_atom": 17, "magnetic_order": "none"}, "notes_on_the_results": {"notes": ["The plasma frequency is 8.38 eV in the ab plane and 8.45 along c, with a root mean square of 8.40. On their own k-mesh, these sums have 0.21 states per eV and atom at the Fermi level.", "The resistivity times λ is 9.96 × 10⁻¹⁶ Ω m² in the ab plane and 9.29 along c, with a harmonic mean of 9.73."]}, "run_times": {"this_property": ["r²SCAN single point with band energies, 2 runs (8 atoms, 441 k-points): 15 s (bands at 72 k-points) and 22 s (bands at 152 k-points) on 4 vCPUs (AMD EPYC).", "r²SCAN single point with band energies (8 atoms, 441 k-points, bands at 320 k-points): 18 s on 16 vCPUs (AMD EPYC).", "BoltzTraP2, band interpolation and Boltzmann transport, 2 runs (8 atoms, 6 bands): 10 s (72 irreducible k-points) and 11 s (152 irreducible k-points) on 4 vCPUs (AMD EPYC).", "Together these used 8.7 vCPU-minutes."]}}